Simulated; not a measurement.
{"formula": "Mg2Sn2As3P", "space_group": "C2", "property": "point defect", "of": {"defect": "Mg on Sn's site"}, "method": {"name": "r²SCAN+rVV10 supercell at one k-point, searched from several starting structures in PBEsol, corrected for its size, and set against HSE06's band edges", "program": "VASP 6.6.1, with our DFT code for the band edges and the permittivity, and pydefect 0.10.1 for the correction", "known_error": "This sort of defect wasn't checked systematically, but donors' levels deeper than 0.1 eV were 0.4 eV from measured ones on average, and anion vacancies' 0.6 eV; formation energies were 0.5 eV off for Schottky and Frenkel pairs, nearly all in halides, and a like calculation of neutral oxygen vacancies was 0.8 eV off."}, "notes": ["Charges from 0 to −2 were calculated, in a supercell of 48 atoms whose images lie 11.2 Å apart. There, at one mean-value k-point, away from Γ, VASP relaxed nine defect structures with PBEsol, and then, with r²SCAN+rVV10, the best at each charge that the defect held. A relaxation stops, often at its first step in the second functional, once it is predicted to gain under 4 meV more in the first or 8 meV in the second, and that gain is counted. One that runs out of steps may have up to 50 meV left. The size correction (after Kumagai and Oba) uses a static permittivity of 11.3 to 12.2 by axis.", "Only the nearest neighbours are listed, so longer bonds may be left out.", "The remaining notes are on the crystal's structure and ground state.", "The gap in r²SCAN+rVV10 is typically 20 to 30% too narrow, by our tests."], "structure": {"cell": {"a": 13.186, "b": 6.044, "c": 6.004, "beta": 116.86}, "sites": [["Mg", "4c", 0.121, 0, 0.8629], ["Sn", "4c", 0.1242, 0.5105, 0.3777], ["As", "2a", 0, 0.2578, 0], ["As", "4c", 0.2502, 0.2579, 0.7533], ["P", "2b", 0, 0.7493, 0.5]], "relaxed_in": "r²SCAN+rVV10", "starting_structure": "a calculated one from the Open Quantum Materials Database"}, "values": {"host_band_gap_eV": 1.49, "stable_charges": [0, -1, -2], "further_charges_may_be_stable": true, "transition_levels": [{"charges": "0/-1", "above_valence_band_eV": 0.04, "below_conduction_band_eV": 1.44, "kind": "shallow acceptor"}, {"charges": "-1/-2", "above_valence_band_eV": 0.17, "below_conduction_band_eV": 1.32, "kind": "shallow acceptor"}], "formation_energy_with_fermi_level_at_valence_band_top_eV": {"0": 2.91, "-1": 2.95, "-2": 3.12}, "formation_energy_with_fermi_level_in_mid_gap_eV": 1.64, "growth_for_these_energies": {"favours_the_defect": "most", "chemical_potentials_from_elements_at_0_K_eV": {"Mg": -1.23, "Sn": -0.02}, "in_equilibrium_with": ["solid Sn₄As₃ from the Materials Project", "solid Mg₃P₂ from the Materials Project", "solid MgP₄ from the Materials Project", "solid MgSnAs₂ from the Materials Project"]}}, "ground_state": {"method": "r²SCAN+rVV10", "program": "our DFT code", "energy_above_hull_meV_per_atom": 2, "magnetic_order": "none"}, "notes_on_the_results": {"notes": ["Aligned by the mean electrostatic potential, HSE06's valence-band top lies 0.20 eV below r²SCAN+rVV10's, and its conduction-band bottom 0.11 eV above r²SCAN+rVV10's, whose gap is 1.17 eV with the supercell's settings. These values leave out spin–orbit coupling, which narrows the ground state's gap by 0.05 eV. Unless it is said below, a deep level stays put while those edges move, so its depth changes by that edge's shift.", "The level (0/−1) is shallow: no deeper state of its hole was found by a search that began in PBEsol, and a hydrogen-like model with a calculated band mass of 0.42 free-electron masses binds it by roughly 0.042 eV. The level (−1/−2) is shallow: no deeper state of its hole was found by a search that began in PBEsol, and a hydrogen-like model with a calculated band mass of 0.42 free-electron masses binds it by roughly 0.17 eV.", "At a charge of −2, it has 1 P at 2.50 Å and 3 As at 2.58 Å, where Sn had 1 P at 2.53 Å and 3 As at 2.61 Å.", "These energies put the crystal 2 meV per atom above its competing phases of other formulas, which is within the functional's error, so it is taken as level with them, which narrows the chemical potentials' range or fixes them.", "No run was made at a positive charge, since the search stops where PBEsol shows no level of the defect's own for more holes, so such a state isn't ruled out."]}, "run_times": {"this_property": ["Our DFT code, r²SCAN single point, 2 runs (8 atoms): 10 s (50 k-points) and 17 s (200 k-points) on 4 vCPUs (AMD EPYC).", "Our DFT code, r²SCAN single point with band energies, 3 runs (8 atoms): from 8 s (50 k-points, bands at 5 k-points) to 20 s (50 k-points, bands at 106 k-points) on 4 vCPUs (AMD EPYC), summing to 47 s.", "Our DFT code, HSE06 single point with band energies (8 atoms, 75 k-points, bands at 3 k-points): 2.0 min on 16 vCPUs (AMD EPYC).", "Our DFT code, r²SCAN DFPT Γ-point phonons, permittivity and Born charges with their ground state (8 atoms, 120 k-points, 8×8×8 k-mesh for the density and further k-points of its own for the field's response): 2.8 min on 16 vCPUs (AMD EPYC).", "pydefect, finite-size charge corrections, 7 runs: 2 to 4 s each on 4 vCPUs (AMD EPYC), summing to 20 s.", "Its runs, timed or not, include those on the perfect crystal, and any on an element, but not those behind its hull of competing phases."]}}